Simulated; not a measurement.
{"formula": "Ca2RhAu3Ge4", "space_group": "P-4m2", "property": "Mössbauer parameters", "of": {"nucleus": "197Au"}, "method": {"name": "r²SCAN", "program": "dft", "known_error": "Those of linear gold(I) were 11 to 38% too small, and those of square-planar gold(III) up to 1.9 mm/s off, most of all where the measured one is near zero."}, "notes": ["Spin–orbit coupling is left out, which can move the gradients at and beside Au. In our tests it moved some heavy elements' by next to nothing, and Bi's in Bi₂Se₃ by over half.", "The line was fitted to shifts from −1.47 to +2.45 mm/s, so one outside that range may be further off."], "values": {"sites": {"Au1": {"isomer_shift_mm_per_s": null, "quadrupole_splitting_mm_per_s": 0.62, "Vzz_1e21_V_per_m2": 5.89, "asymmetry": 0, "Vzz_axis": "along c"}, "Au2": {"isomer_shift_mm_per_s": null, "quadrupole_splitting_mm_per_s": -1.0, "Vzz_1e21_V_per_m2": -9.4, "asymmetry": 0.15, "Vzz_axis": "along c (towards a neighbouring Ge)"}}}, "structure": {"cell": {"a": 4.258, "c": 10.912}, "sites": [["Ca", "2g", 0, 0.5, 0.2415], ["Rh", "1a", 0, 0, 0], ["Au", "1b", 0.5, 0.5, 0], ["Au", "2g", 0, 0.5, 0.6459], ["Ge", "1c", 0.5, 0.5, 0.5], ["Ge", "1d", 0, 0, 0.5], ["Ge", "2g", 0, 0.5, 0.8744]], "relaxed_in": "r²SCAN", "starting_structure": "a calculated one from the Alexandria database"}, "ground_state": {"method": "r²SCAN", "program": "dft", "energy_above_hull_meV_per_atom": 93, "magnetic_order": "none"}, "notes_on_the_results": {"notes": ["The parameters are for atoms at rest. Velocities are for the γ ray of 77.3 keV. The splitting has the sign of eQVzz, for the ground level's tabulated quadrupole moment Q of +547 mb (Stone, IAEA, INDC(NDS)-0833, 2021). A site's number counts its element's sites in the structure's order.", "At Au1 the isomer shift comes out as +2.46 mm/s.", "At Au2 the isomer shift comes out as +3.76 mm/s.", "By Löwdin's projections in the DFT code, Au1's d orbitals hold 9.55 electrons, and dxy + dx²−y² − (dxz + dyz)/2 − dz² is −0.01, with z along the axis of Vzz; Au2's d orbitals hold 9.57 electrons, and dxy + dx²−y² − (dxz + dyz)/2 − dz² is +0.03, with z along the axis of Vzz. These counts move charge from anions to cations, so they compare only between sites with like neighbours, and to about 0.03 electron. A positive imbalance makes Vzz more positive, but uneven p orbitals, which aren't counted, often outweigh it.", "The isomer shift is against a source in Pt, from the density at the nucleus by a straight line that is fitted to the measured shifts of 12 sites. It misses those by nearly a fifth of their range, so the shift isn't given as a value."]}, "run_times": {"this_property": ["r²SCAN single point with electric field gradients (10 atoms, 1,960 k-points): 2.0 min on 4 vCPUs (Intel Xeon).", "r²SCAN single point with electric field gradients on a coarser k-mesh as a check (10 atoms, 968 k-points): 53 s on 4 vCPUs (Intel Xeon).", "r²SCAN single point (10 atoms, 432 k-points): 50 s on 4 vCPUs (Intel Xeon).", "Together these used 15 vCPU-minutes."]}}